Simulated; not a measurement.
{"formula": "LiAl(PO4)(OH)", "space_group": "P-1", "property": "shifts of the vibrations at Γ with pressure", "method": {"name": "harmonic modes at Γ, from force constants by perturbation theory in r²SCAN, in cells with 2% less and more volume, with the shape and atoms relaxed", "program": "The DFT code, with our own scripts for the modes and their slopes", "known_error": "In our tests on 14 insulators without moments, half of 62 measured slopes, all under 10 cm⁻¹ per GPa, were met within 0.4, and nine in ten within 1.1."}, "notes": ["A Grüneisen parameter is −d ln ν/d ln V, and a slope is that times the frequency over the bulk modulus, both at zero pressure and 0 K.", "In our tests, two codes' Grüneisen parameters differed by up to 0.15 for lines above 170 cm⁻¹, and mostly by up to 0.4 for those from 90 to 150, and none under 90 was compared. For a line near 90 cm⁻¹ that pressure softens fast, they were −5.9 and −4.4.", "Polar modes are taken at their transverse frequencies.", "The cell's angles change too, so the axes' changes needn't add up to the volume's.", "The remaining notes are on the crystal's structure and ground state.", "The gap in r²SCAN is typically 20 to 30% too narrow, by our tests."], "structure": {"cell": {"a": 5.032, "b": 5.192, "c": 7.037, "alpha": 106.55, "beta": 109.33, "gamma": 97.93}, "sites": [["Li", "2i", 0.2508, 0.6088, 0.1837], ["Al", "1a", 0, 0, 0], ["Al", "1b", 0, 0, 0.5], ["H", "2i", 0.3407, 0.0703, 0.347], ["P", "2i", 0.3255, 0.6411, 0.7674], ["O", "2i", 0.1211, 0.673, 0.8905], ["O", "2i", 0.139, 0.9594, 0.2746], ["O", "2i", 0.2611, 0.7902, 0.6047], ["O", "2i", 0.3034, 0.3319, 0.6611], ["O", "2i", 0.3562, 0.2392, 0.0724]], "relaxed_in": "r²SCAN", "starting_structure": "a measured one from the Crystallography Open Database"}, "values": {"highest_mode_slope_cm-1_per_GPa": -4.3, "highest_mode_gruneisen_parameter": -0.14, "least_gruneisen_parameter_of_modes_from_50_cm-1": -0.15, "modes": [{"frequency_cm-1": 142, "symmetry": "Ag", "allowed_in": "Raman", "gruneisen_parameter": 1.3, "slope_cm-1_per_GPa": 1.6, "kinetic_energy_and_motion": "O 88%; turns PO₄ groups"}, {"frequency_cm-1": 181, "symmetry": "Ag", "allowed_in": "Raman", "gruneisen_parameter": 1.77, "slope_cm-1_per_GPa": 2.8, "kinetic_energy_and_motion": "O 73%, P 19%; shifts PO₄ groups"}, {"frequency_cm-1": 196, "symmetry": "Au", "allowed_in": "infrared", "gruneisen_parameter": 0.58, "slope_cm-1_per_GPa": 1.0, "kinetic_energy_and_motion": "O 76%; turns PO₄ groups"}, {"frequency_cm-1": 198, "symmetry": "Au", "allowed_in": "infrared", "gruneisen_parameter": 0.28, "slope_cm-1_per_GPa": 0.5, "kinetic_energy_and_motion": "O 81%; turns PO₄ groups"}, {"frequency_cm-1": 204, "symmetry": "Ag", "allowed_in": "Raman", "gruneisen_parameter": 1.69, "slope_cm-1_per_GPa": 3.0, "kinetic_energy_and_motion": "O 79%, P 19%; shifts PO₄ groups"}, {"frequency_cm-1": 247, "symmetry": "Au", "allowed_in": "infrared", "gruneisen_parameter": 1.11, "slope_cm-1_per_GPa": 2.4, "kinetic_energy_and_motion": "Li 73%, Al 16%"}, {"frequency_cm-1": 259, "symmetry": "Ag", "allowed_in": "Raman", "gruneisen_parameter": 1.66, "slope_cm-1_per_GPa": 3.7, "kinetic_energy_and_motion": "Li 85%"}, {"frequency_cm-1": 282, "symmetry": "Ag", "allowed_in": "Raman", "gruneisen_parameter": 1.01, "slope_cm-1_per_GPa": 2.5, "kinetic_energy_and_motion": "O 94%; turns PO₄ groups"}, {"frequency_cm-1": 295, "symmetry": "Au", "allowed_in": "infrared", "gruneisen_parameter": 1.15, "slope_cm-1_per_GPa": 2.9, "kinetic_energy_and_motion": "O 54%, Li 21%, Al 16%"}, {"frequency_cm-1": 299, "symmetry": "Ag", "allowed_in": "Raman", "gruneisen_parameter": 1.06, "slope_cm-1_per_GPa": 2.7, "kinetic_energy_and_motion": "O 76%, P 18%"}, {"frequency_cm-1": 316, "symmetry": "Ag", "allowed_in": "Raman", "gruneisen_parameter": 1.13, "slope_cm-1_per_GPa": 3.1, "kinetic_energy_and_motion": "O 69%, P 23%"}, {"frequency_cm-1": 323, "symmetry": "Au", "allowed_in": "infrared", "gruneisen_parameter": 2.44, "slope_cm-1_per_GPa": 6.8, "kinetic_energy_and_motion": "O 36%, Li 32%, Al 26%"}, {"frequency_cm-1": 326, "symmetry": "Au", "allowed_in": "infrared", "gruneisen_parameter": 1.11, "slope_cm-1_per_GPa": 3.1, "kinetic_energy_and_motion": "O 41%, Al 40%"}, {"frequency_cm-1": 329, "symmetry": "Ag", "allowed_in": "Raman", "gruneisen_parameter": 0.97, "slope_cm-1_per_GPa": 2.8, "kinetic_energy_and_motion": "O 63%, Li 27%"}, {"frequency_cm-1": 357, "symmetry": "Au", "allowed_in": "infrared", "gruneisen_parameter": 0.61, "slope_cm-1_per_GPa": 1.9, "kinetic_energy_and_motion": "O 47%, Al 39%"}, {"frequency_cm-1": 361, "symmetry": "Au", "allowed_in": "infrared", "gruneisen_parameter": 1.51, "slope_cm-1_per_GPa": 4.7, "kinetic_energy_and_motion": "O 68%, Al 17%"}, {"frequency_cm-1": 375, "symmetry": "Au", "allowed_in": "infrared", "gruneisen_parameter": 1.19, "slope_cm-1_per_GPa": 3.9, "kinetic_energy_and_motion": "Al 63%, O 24%"}, {"frequency_cm-1": 398, "symmetry": "Au", "allowed_in": "infrared", "gruneisen_parameter": 0.7, "slope_cm-1_per_GPa": 2.4, "kinetic_energy_and_motion": "O 64%, Al 28%"}, {"frequency_cm-1": 402, "symmetry": "Ag", "allowed_in": "Raman", "gruneisen_parameter": 2.78, "slope_cm-1_per_GPa": 9.7, "kinetic_energy_and_motion": "O 49%, Li 47%"}, {"frequency_cm-1": 414, "symmetry": "Au", "allowed_in": "infrared", "gruneisen_parameter": 1.42, "slope_cm-1_per_GPa": 5.1, "kinetic_energy_and_motion": "O 52%, Al 36%"}, {"frequency_cm-1": 418, "symmetry": "Ag", "allowed_in": "Raman", "gruneisen_parameter": 1.17, "slope_cm-1_per_GPa": 4.2, "kinetic_energy_and_motion": "O 67%, Li 25%"}, {"frequency_cm-1": 426, "symmetry": "Ag", "allowed_in": "Raman", "gruneisen_parameter": 0.53, "slope_cm-1_per_GPa": 1.9, "kinetic_energy_and_motion": "O 93%; bends PO₄ groups"}, {"frequency_cm-1": 452, "symmetry": "Au", "allowed_in": "infrared", "gruneisen_parameter": 1.19, "slope_cm-1_per_GPa": 4.7, "kinetic_energy_and_motion": "Al 45%, O 41%"}, {"frequency_cm-1": 468, "symmetry": "Au", "allowed_in": "infrared", "gruneisen_parameter": 0.73, "slope_cm-1_per_GPa": 3.0, "kinetic_energy_and_motion": "O 62%, Al 27%"}, {"frequency_cm-1": 478, "symmetry": "Ag", "allowed_in": "Raman", "gruneisen_parameter": 0.97, "slope_cm-1_per_GPa": 4.0, "kinetic_energy_and_motion": "Li 49%, O 48%"}, {"frequency_cm-1": 493, "symmetry": "Ag", "allowed_in": "Raman", "gruneisen_parameter": 0.82, "slope_cm-1_per_GPa": 3.5, "kinetic_energy_and_motion": "O 80%, Li 19%; bends PO₄ groups"}, {"frequency_cm-1": 497, "symmetry": "Au", "allowed_in": "infrared", "gruneisen_parameter": 0.94, "slope_cm-1_per_GPa": 4.0, "kinetic_energy_and_motion": "Li 51%, Al 25%, O 21%"}, {"frequency_cm-1": 524, "symmetry": "Au", "allowed_in": "infrared", "gruneisen_parameter": 0.8, "slope_cm-1_per_GPa": 3.6, "kinetic_energy_and_motion": "O 90%; bends PO₄ groups"}, {"frequency_cm-1": 545, "symmetry": "Ag", "allowed_in": "Raman", "gruneisen_parameter": 1.55, "slope_cm-1_per_GPa": 7.3, "kinetic_energy_and_motion": "O 89%; shifts OH groups"}, {"frequency_cm-1": 582, "symmetry": "Au", "allowed_in": "infrared", "gruneisen_parameter": 1.03, "slope_cm-1_per_GPa": 5.2, "kinetic_energy_and_motion": "Al 52%, O 35%; stretches Al–O"}, {"frequency_cm-1": 594, "symmetry": "Au", "allowed_in": "infrared", "gruneisen_parameter": 1.05, "slope_cm-1_per_GPa": 5.4, "kinetic_energy_and_motion": "O 51%, Al 22%, P 19%; stretches Al–O"}, {"frequency_cm-1": 596, "symmetry": "Ag", "allowed_in": "Raman", "gruneisen_parameter": 0.48, "slope_cm-1_per_GPa": 2.5, "kinetic_energy_and_motion": "O 77%, P 20%; bends PO₄ groups"}, {"frequency_cm-1": 602, "symmetry": "Au", "allowed_in": "infrared", "gruneisen_parameter": 1.66, "slope_cm-1_per_GPa": 8.6, "kinetic_energy_and_motion": "O 73%, Al 22%; shifts OH groups"}, {"frequency_cm-1": 622, "symmetry": "Ag", "allowed_in": "Raman", "gruneisen_parameter": 0.48, "slope_cm-1_per_GPa": 2.6, "kinetic_energy_and_motion": "O 73%, P 24%; bends PO₄ groups"}, {"frequency_cm-1": 627, "symmetry": "Au", "allowed_in": "infrared", "gruneisen_parameter": 0.44, "slope_cm-1_per_GPa": 2.4, "kinetic_energy_and_motion": "O 62%, P 21%, Al 15%; bends PO₄ groups"}, {"frequency_cm-1": 642, "symmetry": "Ag", "allowed_in": "Raman", "gruneisen_parameter": 0.45, "slope_cm-1_per_GPa": 2.5, "kinetic_energy_and_motion": "O 74%, P 22%; bends PO₄ groups"}, {"frequency_cm-1": 659, "symmetry": "Au", "allowed_in": "infrared", "gruneisen_parameter": 0.6, "slope_cm-1_per_GPa": 3.4, "kinetic_energy_and_motion": "O 54%, P 20%, Al 19%; bends PO₄ groups"}, {"frequency_cm-1": 810, "symmetry": "Au", "allowed_in": "infrared", "gruneisen_parameter": 0.57, "slope_cm-1_per_GPa": 4.0, "kinetic_energy_and_motion": "H 85%; turns OH groups"}, {"frequency_cm-1": 814, "symmetry": "Ag", "allowed_in": "Raman", "gruneisen_parameter": 0.5, "slope_cm-1_per_GPa": 3.5, "kinetic_energy_and_motion": "H 88%; turns OH groups"}, {"frequency_cm-1": 999, "symmetry": "Au", "allowed_in": "infrared", "gruneisen_parameter": 0.57, "slope_cm-1_per_GPa": 5.0, "kinetic_energy_and_motion": "O 78%, P 18%; stretches P–O"}, {"frequency_cm-1": 1002, "symmetry": "Ag", "allowed_in": "Raman", "gruneisen_parameter": 0.61, "slope_cm-1_per_GPa": 5.2, "kinetic_energy_and_motion": "O 77%, P 21%; stretches P–O"}, {"frequency_cm-1": 1045, "symmetry": "Ag", "allowed_in": "Raman", "gruneisen_parameter": 0.48, "slope_cm-1_per_GPa": 4.3, "kinetic_energy_and_motion": "O 72%, P 26%; stretches P–O"}, {"frequency_cm-1": 1054, "symmetry": "Ag", "allowed_in": "Raman", "gruneisen_parameter": 0.54, "slope_cm-1_per_GPa": 4.9, "kinetic_energy_and_motion": "O 64%, P 34%; stretches P–O antisymmetrically"}, {"frequency_cm-1": 1057, "symmetry": "Au", "allowed_in": "infrared", "gruneisen_parameter": 0.52, "slope_cm-1_per_GPa": 4.8, "kinetic_energy_and_motion": "O 70%, P 24%; stretches P–O"}, {"frequency_cm-1": 1076, "symmetry": "Au", "allowed_in": "infrared", "gruneisen_parameter": 0.48, "slope_cm-1_per_GPa": 4.4, "kinetic_energy_and_motion": "O 60%, P 38%; stretches P–O antisymmetrically"}, {"frequency_cm-1": 1088, "symmetry": "Au", "allowed_in": "infrared", "gruneisen_parameter": 0.55, "slope_cm-1_per_GPa": 5.2, "kinetic_energy_and_motion": "O 64%, P 35%; stretches P–O antisymmetrically"}, {"frequency_cm-1": 1111, "symmetry": "Ag", "allowed_in": "Raman", "gruneisen_parameter": 0.57, "slope_cm-1_per_GPa": 5.4, "kinetic_energy_and_motion": "O 52%, P 32%, H 16%; stretches P–O antisymmetrically"}, {"frequency_cm-1": 1182, "symmetry": "Au", "allowed_in": "infrared", "gruneisen_parameter": 0.33, "slope_cm-1_per_GPa": 3.4, "kinetic_energy_and_motion": "H 86%; turns OH groups"}, {"frequency_cm-1": 1195, "symmetry": "Ag", "allowed_in": "Raman", "gruneisen_parameter": 0.41, "slope_cm-1_per_GPa": 4.2, "kinetic_energy_and_motion": "H 76%, O 17%; turns OH groups"}, {"frequency_cm-1": 3543, "symmetry": "Ag", "allowed_in": "Raman", "gruneisen_parameter": -0.15, "slope_cm-1_per_GPa": -4.5, "kinetic_energy_and_motion": "H 94%; stretches O–H"}, {"frequency_cm-1": 3550, "symmetry": "Au", "allowed_in": "infrared", "gruneisen_parameter": -0.14, "slope_cm-1_per_GPa": -4.3, "kinetic_energy_and_motion": "H 94%; stretches O–H"}], "bulk_modulus_GPa": 116, "percent_change_of_axes_for_1_percent_of_volume": {"a": 0.34, "b": 0.28, "c": 0.37}}, "ground_state": {"method": "r²SCAN", "program": "dft", "energy_above_hull_meV_per_atom": 0, "magnetic_order": "none"}, "notes_on_the_results": {"notes": ["A separate calculation of its harmonic spectrum, by frozen waves, found no imaginary mode at its own wavevectors."]}, "run_times": {"this_property": ["r²SCAN relaxation in a fixed cell, 4 runs (18 atoms, 270 k-points): from 10 s (1 step) to 28 s (5 steps) on 16 vCPUs, summing to 71 s.", "r²SCAN relaxation in a fixed cell, 5 runs (18 atoms, 270 k-points): from 43 s (5 steps) to 3.6 min (6 steps) on 4 vCPUs, summing to 8.1 min.", "r²SCAN DFPT Γ-point phonons with their ground state, 3 runs (18 atoms, 72 k-points): 15 to 60 s each on 16 vCPUs, summing to 2.0 min.", "Together these used 84 vCPU-minutes."]}}